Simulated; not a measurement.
{"formula": "CoSi", "space_group": "P2_13", "property": "the elastic constants, and the bulk, shear and Young's moduli, in a hybrid", "method": {"name": "small strains in a hybrid, starting from the crystal as relaxed in r²SCAN0", "program": "dft", "run_in": "r²SCAN0", "in_general": "The crystal is strained slightly along each independent direction, in the hybrid that relaxed it and its own magnetic order. Each cell's atoms are relaxed on a coarse k-mesh, and r²SCAN's change of stress on a fine one corrects for that, except in a magnetic or correlated insulator, or where a strain nearly closes r²SCAN's gap. The moduli are Hill's means at 0 K. The DFT code relaxes the crystal and each strained cell's atoms, and gives the stresses. Our own scripts combine them and fit the constants.", "caveats": ["Those differ slightly, which adds to the error of any difference between the runs, and can by itself fail a check."]}, "caution": "Some of these results are doubtful; see the notes after them.", "values": {"bulk_modulus_in_GPa": 216, "shear_modulus_in_GPa": 116, "Young's_modulus_in_GPa": 296}, "structure": {"cell": {"a": 4.423}, "sites": [["Co", "4a", 0.1108, 0.1108, 0.1108], ["Si", "4a", 0.4056, 0.4056, 0.4056]], "relaxed_in": "r²SCAN0", "starting_structure": "a measured one from the Crystallography Open Database"}, "notes_on_the_results": {"notes": ["The DFT code strained the relaxed crystal in r²SCAN0. Its largest moment is 1.23 μB. Its stresses are corrected for a coarse k-mesh by runs of r²SCAN. r²SCAN has next to no gap there, so that correction is rough. With unscreened exchange a metal's shear constants may be further off. HSE06 is poor for d metals. In a magnetic alloy or element, r²SCAN0 has several states of the d orbitals, and one of lower symmetry may lie below this one. In our tests in HSE06 one did in four of eight such metals, by 0.04 to 0.21 eV per atom.", "Elastic constants in GPa (atoms relaxed under strains of about 2%): C₁₁ = 348, C₁₂ = 149, C₄₄ = 129.", "A polycrystal, by Hill's mean: bulk modulus 216 GPa, shear modulus 116 GPa, Young's modulus 296 GPa, Poisson's ratio 0.27.", "With 250 k-points on the coarse mesh in place of 128, the bulk and shear moduli are 216 and 124 GPa, and single strains' stiffnesses move by up to 10%.", "Held at the hybrid's lattice and not its own, and with its atoms relaxed, r²SCAN gives a bulk modulus of 215 GPa and a shear modulus of 120 GPa."], "on_the_method": {"caveats": ["The DFT code strained the relaxed crystal in r²SCAN0. Its largest moment is 1.23 μB. Its stresses are corrected for a coarse k-mesh by runs of r²SCAN.", "With 250 k-points on the coarse mesh in place of 128, the bulk and shear moduli are 216 and 124 GPa, and single strains' stiffnesses move by up to 10%.", "r²SCAN has next to no gap there, so that correction is rough. With unscreened exchange a metal's shear constants may be further off. HSE06 is poor for d metals. In a magnetic alloy or element, r²SCAN0 has several states of the d orbitals, and one of lower symmetry may lie below this one. In our tests in HSE06 one did in four of eight such metals, by 0.04 to 0.21 eV per atom."]}}, "run_times": {"this_calculation": ["r²SCAN relaxation in a fixed cell for the elastic constants, 5 runs (8 atoms, 15×15×15 k-mesh, spin-polarised): from 83 s (4 steps) to 17 min (5 steps) on 16 vCPUs, summing to 38 min.", "r²SCAN relaxation in a fixed cell for the elastic constants, with its SCF unconverged, 2 runs (8 atoms, 15×15×15 k-mesh, spin-polarised): 14 to 21 min each on 16 vCPUs.", "r²SCAN0 relaxation in a fixed cell for the elastic constants, 3 runs (8 atoms, 128 k-points, spin-polarised): from 5.0 min (3 steps) to 8.9 min (5 steps) on 16 vCPUs, summing to 21 min.", "r²SCAN single point for the elastic constants, 10 runs (8 atoms, spin-polarised): from 9 s (128 k-points) to 29 s (250 k-points) on 4 vCPUs (Intel Xeon), summing to 3.3 min.", "r²SCAN single point for the elastic constants, 6 runs (8 atoms, 15×15×15 k-mesh, spin-polarised): 49 s to 12 min each on 16 vCPUs, summing to 33 min.", "r²SCAN0 single point for the elastic constants, 2 runs (8 atoms, 250 k-points, spin-polarised): 4.4 to 5.0 min each on 16 vCPUs (AMD EPYC).", "Together these used 37 vCPU-hours."]}}